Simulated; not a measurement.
{"formula": "Y2CTe", "space_group": "P6_3/mmc", "property": "plasma frequency and Fermi velocity", "method": {"name": "r²SCAN", "program": "The DFT code and BoltzTraP2 26.3.1", "known_error": "In our tests on 28 metals, its plasma frequencies missed the measured ones by 13% in the median and were mostly too high, most of all in the magnets Fe and FeSn, at 1.7 and 2.6 times the measured."}, "notes": ["BoltzTraP2 interpolated the bands from 244 irreducible k-points. The sums over the Fermi surface are at 300 K, without spin–orbit coupling. The plasma frequency is Drude's, unscreened. All electrons are taken to have one mean free path λ, which isn't calculated. Correlations that make electrons heavier are left out."], "caution": "Some of these results are doubtful; see the notes after them.", "structure": {"cell": {"a": 3.854, "c": 13.965}, "sites": [["Y", "4f", "1/3", "2/3", 0.5937], ["C", "2a", 0, 0, 0], ["Te", "2c", "1/3", "2/3", 0.25]], "relaxed_in": "r²SCAN", "starting_structure": "a calculated one from the Open Quantum Materials Database"}, "values": {"plasma_frequency_eV": 1.39, "rms_fermi_velocity_1e5_m_per_s": 4.31, "resistivity_times_mean_free_path_1e-16_ohm_m2": 115, "lowest_plasma_frequency_eV": 1.02, "highest_plasma_frequency_eV": 1.54, "resistivity_times_mean_free_path_along_best_axis_1e-16_ohm_m2": 96.1, "resistivity_times_mean_free_path_along_worst_axis_1e-16_ohm_m2": 191}, "ground_state": {"method": "r²SCAN", "program": "dft", "energy_above_hull_meV_per_atom": 0, "magnetic_order": "none"}, "notes_on_the_results": {"notes": ["The plasma frequency is 1.54 eV in the ab plane and 1.02 along c, with a root mean square of 1.39. On their own k-mesh, these sums have 0.089 states per eV and atom at the Fermi level.", "The resistivity times λ is 96.1 × 10⁻¹⁶ Ω m² in the ab plane and 191 along c, with a harmonic mean of 115.", "In this method it has few carriers, whose number rests on a slight overlap of the bands, so these figures are only rough."]}, "run_times": {"this_property": ["r²SCAN single point with band energies, 2 runs (8 atoms, 300 k-points): 9 s (bands at 57 k-points) and 19 s (bands at 99 k-points) on 4 vCPUs (AMD EPYC).", "r²SCAN single point with band energies, 3 runs (8 atoms, 300 k-points): from 11 s to 20 s (both of those: bands at 320 k-points) on 16 vCPUs (AMD EPYC), summing to 42 s.", "BoltzTraP2, band interpolation and Boltzmann transport, 3 runs (8 atoms, 6 bands): from 3 s (57 irreducible k-points) to 3 s (244 irreducible k-points) on 4 vCPUs (AMD EPYC), summing to 9 s.", "Together these used 14 vCPU-minutes."]}}